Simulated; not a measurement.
{"formula": "Cr5Ir6Si", "space_group": "Immm", "property": "Mössbauer parameters", "of": {"nucleus": "193Ir"}, "method": {"name": "r²SCAN", "program": "dft", "known_error": "These runs use the DFT code's usual PAW data, as the ground state did."}, "notes": ["The hyperfine field rests on the calculated magnetic order, leaves out its orbital and dipolar parts, which can be as large, and isn't given as a value. It has hardly been tested at this nucleus, and may be several times off.", "Spin–orbit coupling is left out, which can move the gradients at and beside Ir. In our tests it moved some heavy elements' by next to nothing, and Bi's in Bi₂Se₃ by over half.", "The gradients are those of the magnetic state, whose order, uneven filling of the orbitals or slight distortion can give a site a gradient or an asymmetry that the structure's symmetry forbids.", "The remaining notes are on the crystal's structure and ground state.", "r²SCAN can give a metal moments that are too large, or that the real one lacks, and can choose the wrong order.", "r²SCAN's large moments on Cr made several metals' volumes over 5% too large in our tests."], "values": {"sites": {"Ir1": {"isomer_shift_mm_per_s": 0.41, "quadrupole_splitting_mm_per_s": 1.46, "Vzz_1e21_V_per_m2": 9.34, "asymmetry": 0.32, "Vzz_axis": "along b", "contact_hyperfine_field_T": null}, "Ir2": {"isomer_shift_mm_per_s": 0.8, "quadrupole_splitting_mm_per_s": 1.94, "Vzz_1e21_V_per_m2": 12.5, "asymmetry": 0.16, "Vzz_axis": "at 45° to its shortest bond (to Si)", "contact_hyperfine_field_T": null}}, "mean_isomer_shift_mm_per_s": 0.67}, "structure": {"cell": {"a": 3.985, "b": 6.893, "c": 11.794}, "sites": [["Cr", "2a", 0, 0, 0], ["Cr", "4i", 0, 0, 0.3119], ["Cr", "4j", 0.5, 0, 0.1503], ["Ir", "4h", 0, 0.2136, 0.5], ["Ir", "8l", 0, 0.2714, 0.1662], ["Si", "2d", 0.5, 0, 0.5]], "relaxed_in": "r²SCAN", "starting_structure": "a calculated one from the Alexandria database"}, "ground_state": {"method": "r²SCAN", "program": "dft", "energy_above_hull_meV_per_atom": 0, "magnetic_order": "antiferromagnetic"}, "notes_on_the_results": {"notes": ["The parameters are for atoms at rest. Velocities are for the γ ray of 73 keV. The splitting has the sign of eQVzz, for the ground level's tabulated quadrupole moment Q of +751 mb (Stone, IAEA, INDC(NDS)-0833, 2021). A site's number counts its element's sites in the structure's order.", "At Ir1 the calculation gives a contact hyperfine field of size 14.8 T.", "At Ir2 the calculation gives a contact hyperfine field of size 4.3 T.", "By Löwdin's projections in the DFT code, Ir1's d orbitals hold 8.00 electrons, and dxy + dx²−y² − (dxz + dyz)/2 − dz² is 0.00, with z along the axis of Vzz; Ir2's d orbitals hold 7.99 electrons, and dxy + dx²−y² − (dxz + dyz)/2 − dz² is −0.03, with z along the axis of Vzz. These counts move charge from anions to cations, so they compare only between sites with like neighbours, and to about 0.03 electron. A positive imbalance makes Vzz more positive, but uneven p orbitals, which aren't counted, often outweigh it.", "The isomer shift is against Ir metal, from the density at the nucleus by a straight line that is fitted to the measured shifts of 7 sites. So few sites make the known error itself unsure, and five of them are complex ions, which we calculated in salts of our own choice."]}, "run_times": {"this_property": ["r²SCAN single point with electric field gradients (24 atoms, 576 k-points, spin-polarised): 4.6 min on 16 vCPUs (Intel Xeon).", "r²SCAN single point with electric field gradients on a coarser k-mesh as a check (24 atoms, 270 k-points, spin-polarised): 2.1 min on 16 vCPUs (Intel Xeon).", "r²SCAN single point (24 atoms, 270 k-points, spin-polarised): 97 s on 16 vCPUs (AMD EPYC).", "Together these used 2.2 vCPU-hours."]}}